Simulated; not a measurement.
{"formula": "Sr2(CN2)Cl2", "space_group": "C2/m", "property": "point defect", "of": {"defect": "Cl vacancy"}, "method": {"name": "DD-RSH-CAM supercell at one k-point, with the atoms held where r²SCAN left them after a search in PBEsol, and corrected for its size", "program": "VASP 6.6.1, with our DFT code for the band gap and the permittivities, and pydefect 0.10.1 for the correction", "known_error": "Seven anion vacancies' levels were 0.2 eV from measured ones on average."}, "notes": ["Charges from +1 to −3 were calculated, in a supercell of 56 atoms whose images lie 11.2 Å apart. There, at one mean-value k-point, away from Γ, VASP relaxed 13 defect structures with PBEsol, and then, with r²SCAN, the best at each charge that the defect held. A relaxation stops, often at its first step in the second functional, once it is predicted to gain under 4 meV more in the first or 8 meV in the second, and that gain is counted. One that runs out of steps may have up to 50 meV left. The size correction (after Kumagai and Oba) uses a static permittivity of 6.3 to 7.9 by axis.", "A charge more negative than −1 would be unusual for this defect, and isn't counted.", "The remaining notes are on the crystal's structure and ground state.", "The gap in r²SCAN is typically 20 to 30% too narrow, by our tests."], "caution": "Some of these results are doubtful; see the notes after them.", "structure": {"cell": {"a": 9.655, "b": 4.267, "c": 7.275, "beta": 97.98}, "sites": [["Sr", "4i", 0.3179, 0, 0.2284], ["C", "2a", 0, 0, 0], ["N", "4i", 0.1151, 0, 0.946], ["Cl", "4i", 0.37, 0, 0.6488]], "relaxed_in": "r²SCAN", "starting_structure": "a measured one from the Crystallography Open Database"}, "values": {"host_band_gap_eV": 7.12, "stable_charges": [1, 0, -1], "further_charges_may_be_stable": true, "transition_levels": [{"charges": "+1/0", "above_valence_band_eV": 4.89, "below_conduction_band_eV": 2.23}, {"charges": "0/-1", "above_valence_band_eV": 5.9, "below_conduction_band_eV": 1.22}]}, "ground_state": {"method": "r²SCAN", "program": "our DFT code", "energy_above_hull_meV_per_atom": 0, "magnetic_order": "none"}, "notes_on_the_results": {"notes": ["VASP then ran DD-RSH-CAM on five of the defect's structures and on the perfect cell, with the atoms held. Those are the states that were stable in r²SCAN or might become so, and the hybrid hasn't tested any other charge. The valence-band top is the perfect cell's highest level, moved by r²SCAN's step from its k-point to the true top, and the gap of 7.1 eV is DD-RSH-CAM's by our DFT code. DD-RSH-CAM's share of exact exchange falls from 100% at short range to 34% at long range, which is the inverse of the crystal's electronic permittivity, and is half way between at 0.4 Å.", "As the Fermi level rises through the gap, the defect's charge seems to go from +1 to 0, then −1, then −3. (+1/0) lies 4.89 eV above the valence-band top and 2.23 eV below the conduction-band bottom. (0/−1) lies 5.90 eV above the valence-band top and 1.22 eV below the conduction-band bottom. (−1/−3) isn't settled, and came out 6.84 eV above the valence-band top and 0.28 eV below the conduction-band bottom. It takes more than one electron at once (negative U), and there the charge −2 lies 0.22 eV higher.", "Counting from the valence-band top, the study from r²SCAN's energies, in HSE06's gap of 5.5 eV, has (+1/0) at 3.68 eV; (0/−1) at 4.79 eV. That puts (+1/0) 1.78 eV and (0/−1) 0.68 eV below HSE06's conduction-band bottom.", "At a charge of +1, its 4 nearest Sr (at first 3.02 Å away) move about 0.2 Å outwards, its 2 nearest C (at first 3.43 Å away) move about 0.1 Å inwards, its 5 nearest N (at first 3.49 to 3.66 Å away) move about 0.05 Å inwards, and its 3 nearest Cl (at first 3.53 to 3.64 Å away) move about 0.25 Å inwards. At a charge of 0, with one unpaired electron and 65% of the atoms' spin on four Sr and one Cl, its 4 nearest Sr (at first 3.02 Å away) move about 0.05 Å inwards, its 2 nearest C (at first 3.43 Å away) move by under 0.05 Å on average, its 5 nearest N (at first 3.49 to 3.66 Å away) move by under 0.05 Å on average, and its 3 nearest Cl (at first 3.53 to 3.64 Å away) move about 0.05 Å inwards. At a charge of −1, its 4 nearest Sr (at first 3.02 Å away) move about 0.15 Å inwards, its 2 nearest C (at first 3.43 Å away) move about 0.05 Å outwards, its 5 nearest N (at first 3.49 to 3.66 Å away) move about 0.05 Å outwards, and its 3 nearest Cl (at first 3.53 to 3.64 Å away) move about 0.1 Å outwards. At a charge of −3, its 4 nearest Sr (at first 3.02 Å away) move by up to 0.1 Å outwards and 0.2 Å inwards, its 2 nearest C (at first 3.43 Å away) move about 0.05 Å outwards, its 5 nearest N (at first 3.49 to 3.66 Å away) move about 0.05 Å outwards, and its 3 nearest Cl (at first 3.53 to 3.64 Å away) move about 0.1 Å outwards.", "At a charge of −3, DD-RSH-CAM leaves a force of 0.9 eV/Å, net of any in the perfect cell, on an atom, so that state might gain up to some tenths of an eV by relaxing.", "That near the conduction-band bottom, and at so high a charge, (−1/−3) may not lie in the gap at all, given the error of the correction for the cell's size. At a charge of −3 the defect has more electrons than its kind usually holds. The extra electrons may be trapped on the host's atoms beside it, and no run shows whether they would be lower if trapped far away.", "In the study in r²SCAN, the last electron at a charge of −1 is bound hardly more deeply, if at all, than one that traps itself in the perfect crystal, which gains 0.72 eV with its self-interaction avoided. So it may belong or pass to the host, and that charge may not be stable."]}, "run_times": {"this_property": ["Our DFT code, r²SCAN DFPT permittivity and Born charges with their ground state (7 atoms, 72 k-points, further k-points of its own for the field's response): 8 s on 16 vCPUs (AMD EPYC).", "Our DFT code, RPA@r²SCAN dielectric matrix at one q-point with its ground state (7 atoms, 4 k-points, 1,332 empty bands, 150 eV screening cutoff): 9 s on 16 vCPUs (AMD EPYC).", "Our DFT code, DD-RSH-CAM single point (7 atoms, 36 k-points): 11 s on 16 vCPUs (AMD EPYC).", "Our DFT code, DD-RSH-CAM's screened stand-in single point with band energies (7 atoms, 36 k-points, bands at 3 k-points): 27 s on 16 vCPUs (Intel Xeon).", "Our DFT code, r²SCAN single point (7 atoms, 72 k-points): 5 s on 4 vCPUs (AMD EPYC).", "Our DFT code, HSE06 single point with band energies (7 atoms, 36 k-points, bands at 3 k-points): 30 s on 16 vCPUs (Intel Xeon).", "Our DFT code, r²SCAN single point with band energies (7 atoms, 162 k-points, bands at 4 k-points): 5 s on 4 vCPUs (AMD EPYC).", "Our DFT code, r²SCAN DFPT Γ-point phonons, permittivity and Born charges with their ground state (7 atoms, 72 k-points, further k-points of its own for the field's response): 8 s on 16 vCPUs (AMD EPYC).", "pydefect, finite-size charge corrections, 19 runs: 1 to 4 s each on 4 vCPUs (AMD EPYC), summing to 39 s.", "Its runs, timed or not, include those on the perfect crystal, and the semilocal search for the defect's structures."]}}